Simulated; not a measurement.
{"formula": "HgZn2Cl6", "space_group": "C2/c", "property": "Bader charges", "method": {"name": "r²SCAN+rVV10, with Bader's analysis of the density", "program": "our DFT code", "known_error": "In our tests on over 100 crystals, our DFT code's and VASP's mean charges of an element differed by 0.01 e in the median, and by about 0.3 e at most, in perchlorates, where our DFT code's match a calculation with all the electrons."}, "notes": ["Sites are numbered by element in the order of the structure's list, and are given only where an element's atoms differ by 0.05 e or more.", "A Bader charge is not an oxidation state: in a salt it's usually smaller, and in an alloy it also counts how the atoms share the space.", "Our own script averages the atoms' charges, and gives any maximum of the density on a bond between two like atoms of a non-metal or metalloid to those atoms.", "The values leave out spin–orbit coupling.", "The remaining notes are on the crystal's structure and ground state.", "The gap of a halide in r²SCAN+rVV10 is typically 25 to 35% too narrow, by our tests."], "caution": "The crystal's structure or ground state is in some doubt; see the notes after the results.", "values": {"mean_charges_e": {"Hg": 0.94, "Zn": 1.18, "Cl": -0.55}, "charges_of_unlike_sites_e": {"Cl1": -0.54, "Cl2": -0.5, "Cl3": -0.6}, "mean_basin_volumes_Å3": {"Hg": 21.3, "Zn": 12.4, "Cl": 29.6}}, "structure": {"cell": {"a": 13.102, "b": 11.524, "c": 6.356, "beta": 110.85}, "sites": [["Hg", "4e", 0, 0.1704, 0.25], ["Zn", "8f", 0.1966, 0.4188, 0.2819], ["Cl", "8f", 0.1208, 0.0729, 0.6205], ["Cl", "8f", 0.131, 0.2548, 0.084], ["Cl", "8f", 0.1299, 0.4195, 0.566]], "relaxed_in": "r²SCAN+rVV10", "starting_structure": "a calculated one from the Alexandria database"}, "ground_state": {"method": "r²SCAN+rVV10", "program": "our DFT code", "energy_above_hull_meV_per_atom": 27, "magnetic_order": "none"}, "notes_on_the_results": {"notes": ["The remaining notes are on the crystal's structure and ground state.", "The crystal's relaxation moved far from the starting structure."]}, "run_times": {"this_property": ["Our DFT code, r²SCAN+rVV10 single point with Bader charges (18 atoms, 90 k-points): 26 s on 16 vCPUs (Intel Xeon)."]}}